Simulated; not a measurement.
{"formula": "LiSrVF6", "space_group": "P312", "property": "band gap", "method": {"name": "HSE06, without phonons or spin–orbit coupling", "program": "dft", "known_error": "In our tests on 44 magnetic insulators of 3d metals, HSE06 missed the measured gap, mostly an edge of absorption, by 0.7 eV on average, and was usually too wide."}, "notes": ["The least direct gap is taken within one spin.", "Excitations within a partly filled d shell can absorb light far below this gap.", "The remaining notes are on the crystal's structure and ground state.", "r²SCAN+U can choose the wrong magnetic order, or give one to a crystal that really has none."], "caution": "The crystal's structure or ground state is in some doubt; see the notes after the results.", "structure": {"cell": {"a": 5.197, "c": 5.231}, "sites": [["Li", "1a", 0, 0, 0], ["Sr", "1d", "1/3", "2/3", 0.5], ["V", "1e", "2/3", "1/3", 0], ["F", "6l", 0.3461, 0.0369, 0.791]], "relaxed_in": "r²SCAN+U (U = 1 eV on V)", "starting_structure": "a calculated one from the Alexandria database"}, "values": {"band_gap_eV": 3.7, "gap_type": "indirect, but nearly direct", "valence_top_at": "M", "conduction_bottom_at": "Γ", "least_direct_gap_eV": 3.72, "least_direct_gap_at": "M", "sizes_of_the_largest_moments_within_atomic_spheres_μB": {"V": 1.55}}, "ground_state": {"method": "r²SCAN+U", "program": "dft", "energy_above_hull_meV_per_atom": 10, "band_gap_eV": 1.87, "magnetic_order": "ferromagnetic", "kind_of_order_is_decided_in_this_method": false}, "notes_on_the_results": {"notes": ["Both edges belong to the majority spin.", "The remaining notes are on the crystal's structure and ground state.", "The magnetic order is undecided, since the lowest states are too close to rank with confidence.", "The gap depends on the order: in r²SCAN+U and on the same k-points, another state, with opposed spins and no net moment, has a gap that is 0.05 eV wider."]}, "run_times": {"this_property": ["HSE06 single point with band energies (9 atoms, 4×4×4 k-mesh, bands at 2 k-points, spin-polarised): 48 s on 16 vCPUs (Intel Xeon)."]}}